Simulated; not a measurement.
{"formula": "Tm(OH)2Cl", "space_group": "Pnma", "property": "lattice thermal conductivity", "of": {"temperature_K": 300}, "method": {"name": "the phonons' Boltzmann equation with three-phonon, four-phonon and isotope scattering, and wave-like tunnelling between branches, on forces from r²SCAN+rVV10", "program": "Our DFT code, and phono3py 4.13, with our own scripts for the force constants, the four-phonon rates and the isotopes' scattering", "known_error": "In our test of r²SCAN+rVV10 near 300 K on 14 crystals of layers or chains, and none of molecules, it was typically a factor of 1.4 from the measured value, and mostly too high. None of those was a metal or a magnet, or held hydrogen. Our first tests had four-phonon rates from the quartic constants alone. With this record's method, on r²SCAN's or r²SCAN+rVV10's forces from our DFT code, 68 crystals' conductivities near 300 K lay a median of 12% above their measured values, and missed them by a factor of 1.3 on average. Most of those have no molecular ion."}, "notes": ["The conductivity is a mean over directions, for the perfect lattice as it is at 0 K, whether or not that survives to this temperature.", "The force constants were fitted to the forces in 58 randomly displaced supercells, with Born charges found by perturbation theory in our DFT code with r²SCAN.", "Across weak bonds the value is the least sure: in three layered crystals, other random supercells moved it by 11 to 24%, and the ratio of the best direction to the worst by up to 37%.", "The strongest bonds set the cubic forces' share, which says little of a loosely held atom.", "The carriers' medians are weighted by the heat that each mode carries, and that of the free path needn't be the product of the other two. These medians follow whichever modes still carry the heat, so more scattering can raise them.", "The carriers' speed along a direction is only its part that way, and the figures that name no direction are of the mean.", "Branches are counted from the lowest at each wavevector.", "The phonons' mesh has 273 wavevectors, and a listed mode's share of the heat is that of all its equivalent wavevectors together. The modes nearest Γ also stand for the longer waves that the mesh misses, so their shares, and those of the lowest frequencies, depend on the mesh.", "Tunnelling between branches is in the conductivity, and is left out of the shares of the heat and of the medians.", "The 4f levels of Tm, which scatter phonons and hold heat in a real crystal, are left out.", "Hydrogen's zero-point motion is large, and its effect on the force constants is left out. In our test, r²SCAN gave LiH 1.5 times its measured conductivity, and NaH 3 times a pressed pellet's.", "Wavevectors q are in the reciprocal axes of the conventional cell.", "Our tests of these vibrations against measurement had no crystal with a partly filled 4f shell in the core.", "The remaining notes are on the crystal's structure and ground state.", "Tm is calculated as trivalent, with its 4f electrons held in the core, so their moment and levels are left out. Its PAW file is pslibrary's, regenerated with an added f projector that was set by agreement with VASP.", "Tm's empty 4f level may really lie below the conduction band, and narrow the gap.", "The gap in r²SCAN+rVV10 is usually too narrow, unless a real 4f level lies inside it."], "values": {"conductivity_W_per_m_K": 5.7, "conductivity_by_axis_W_per_m_K": {"a": 2.1, "b": 9.7, "c": 5.4}, "isotopically_pure_conductivity_W_per_m_K": 5.8, "conductivity_in_100_nm_grains_W_per_m_K": 4.1, "conductivity_by_axis_within_one_100_nm_grain_W_per_m_K": {"a": 1.2, "b": 7.4, "c": 3.8}, "frequency_below_which_heat_is_carried_in_100_nm_grains_cm-1": {"50%": 83, "90%": 303}, "percent_of_heat_by_the_lowest_three_branches_in_100_nm_grains": 33, "lattice_thermal_diffusivity_mm2_per_s": 2.4, "isochoric_heat_capacity_MJ_per_m3_K": 2.43, "heat_carriers": {"median_free_path_nm": 22, "median_speed_km_per_s": 2.2, "median_lifetime_ps": 9.0, "percent_of_heat_capacity_that_carries_half_the_heat": 1.7}, "heat_carriers_along_the_best_direction": {"median_speed_km_per_s": 2.0, "median_lifetime_ps": 6.8, "percent_of_heat_capacity_that_carries_half_the_heat": 2.0}, "heat_carriers_along_the_worst_direction": {"median_speed_km_per_s": 1.8, "median_lifetime_ps": 28, "percent_of_heat_capacity_that_carries_half_the_heat": 0.17}, "frequency_below_which_heat_is_carried_cm-1": {"50%": 62, "90%": 173}, "percent_of_heat_by_frequency_cm-1": {"0 to 50": 41, "50 to 100": 27, "100 to 150": 16, "150 to 200": 8, "200 to 250": 1, "250 to 300": 0, "300 to 350": 2, "350 to 400": 1, "over 400": 5}, "percent_of_heat_by_branch": {"1": 15, "2": 15, "3": 15, "4": 9, "5": 11, "6": 4, "7 to 72": 31}, "modes_that_carry_the_most_heat": [{"branch": 3, "at": "q = (0, 1/13, 0)", "equivalent_wavevectors": 2, "frequency_cm-1": 39, "speed_km_per_s": 5.2, "lifetime_ps": 54, "percent_of_heat": 5.0}, {"branch": 3, "at": "q = (0, 0, 1/7)", "equivalent_wavevectors": 2, "frequency_cm-1": 33, "speed_km_per_s": 4.0, "lifetime_ps": 50, "percent_of_heat": 3.0}, {"branch": 2, "at": "q = (0, 1/13, 1/7)", "equivalent_wavevectors": 4, "frequency_cm-1": 28, "speed_km_per_s": 2.6, "lifetime_ps": 64, "percent_of_heat": 2.7}, {"branch": 1, "at": "q = (1/3, 1/13, 1/7)", "equivalent_wavevectors": 8, "frequency_cm-1": 33, "speed_km_per_s": 2.3, "lifetime_ps": 35, "percent_of_heat": 2.3}, {"branch": 2, "at": "q = (1/3, 1/13, 0)", "equivalent_wavevectors": 4, "frequency_cm-1": 29, "speed_km_per_s": 2.3, "lifetime_ps": 58, "percent_of_heat": 2.3}, {"branch": 4, "at": "q = (0, 1/13, 1/7)", "equivalent_wavevectors": 4, "frequency_cm-1": 53, "speed_km_per_s": 4.7, "lifetime_ps": 16, "percent_of_heat": 2.2}, {"branch": 4, "at": "q = (1/3, 0, 0)", "equivalent_wavevectors": 2, "frequency_cm-1": 35, "speed_km_per_s": 3.6, "lifetime_ps": 32, "percent_of_heat": 2.0}, {"branch": 5, "at": "q = (1/3, 1/13, 1/7)", "equivalent_wavevectors": 8, "frequency_cm-1": 59, "speed_km_per_s": 4.0, "lifetime_ps": 10, "percent_of_heat": 2.0}], "heat_capacity_weighted_anharmonic_linewidth_percent_of_frequency": 1.6, "cubic_forces_at_classical_thermal_displacements_percent_of_harmonic": 17, "four_phonon_percent_of_heat_carrying_phonons_scattering": 7, "tunnelling_percent_of_conductivity": 4}, "structure": {"cell": {"a": 12.533, "b": 3.511, "c": 6.114}, "sites": [["Tm", "4c", 0.054, 0.25, 0.2495], ["O", "4c", 0.0464, 0.25, 0.6309], ["O", "4c", 0.4197, 0.25, 0.5006], ["H", "4c", 0.1176, 0.25, 0.6928], ["H", "4c", 0.3463, 0.25, 0.4506], ["Cl", "4c", 0.2866, 0.25, 0.8913]], "relaxed_in": "r²SCAN+rVV10", "starting_structure": "a measured one from the Crystallography Open Database"}, "ground_state": {"method": "r²SCAN+rVV10", "program": "our DFT code", "energy_above_hull_meV_per_atom": 0, "magnetic_order_without_4f_moments": "none"}, "notes_on_the_results": {"notes": ["The isotopes' scattering is by Tamura's formula, with each atom's density of modes from our own sum over 13,888 wavevectors, in place of phono3py's widths.", "The four-phonon rates are our own sum of the golden rule. Beside the quartic constants, their amplitude has the cubic ones in second order, which cancel much of the quartic term where stiff bonds swing.", "Resonances, which the three-phonon rates already count, are subtracted from the four-phonon ones, and a rate that then falls below zero is set to zero.", "The conductivity along a may not be converged, since the mesh of phonons has no more wavevectors along a than the coarser one that checks it.", "The conductivity would be 8% higher without four-phonon scattering, and 3% lower in the relaxation-time approximation.", "Our own correction for the longest sound waves, which phono3py's mesh samples poorly, gives 12% of the conductivity.", "The grains' walls are taken to scatter every phonon. The conductivity in grains includes 0.23 W/(m K) of tunnelling, which was calculated again with the walls' scattering added to the modes' widths. The values by axis within one grain include tunnelling.", "Tunnelling isn't calculated again for the mean values without four-phonon scattering and with one isotope of each element, but is held at 0.23 W/(m K).", "By the fitted force constants, the lowest optical mode at Γ is 37 cm⁻¹, moving the atoms mostly along c, with 83% of its kinetic energy on Tm and 13% on O; and the lowest mode of the waves that double the cell, at q = (1/2, 0, 0), is 25 cm⁻¹, moving the atoms mostly along c, with 76% of its kinetic energy on Tm, 13% on O and 10% on Cl. Under 40 cm⁻¹ the fit can be off by tens of cm⁻¹, and can hide a weak instability. A mode can be low because its atoms are heavy, so these shares needn't show which atom is held most loosely.", "A separate calculation of its harmonic spectrum, by frozen waves, found no imaginary mode at its own wavevectors."]}, "run_times": {"this_property": ["Drawing of randomly displaced supercells: 2 s on 4 vCPUs (AMD EPYC).", "Our DFT code, r²SCAN+rVV10 single point, 62 runs: from 7 s (96 atoms, 2 k-points) to 25 s (96 atoms, 4 k-points) on 16 vCPUs, summing to 12 min.", "Our DFT code, r²SCAN DFPT permittivity and Born charges with their ground state (24 atoms, 36 k-points, 144-point k-mesh for the field's response in a reduced basis): 79 s on 16 vCPUs (AMD EPYC).", "phono3py and our own script, phonon Boltzmann transport with three-phonon scattering and randomly sampled four-phonon processes, after a fit of force constants to given forces (24 atoms, 273 three-phonon q-points): 42 min on 16 vCPUs (AMD EPYC).", "Together these used 15 vCPU-hours."]}}